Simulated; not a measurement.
{"material": "amorphous B₂Ge₂O₇ on 4H-SiC", "family": "amorphous insulators on GaN and silicon carbide", "design": {"channel": "4H-SiC", "host": "Ge", "guest": "B", "share": 0.5, "nitrogen": 0}, "what": "one periodic stack of amorphous B₂Ge₂O₇ and 4H-SiC(0001), with two interfaces", "formula": "B20C120Ge20H24O82Si120", "method": "Quenched from the melt with the learned potential PET-MAD, and partly relaxed in r²SCAN with the channel's inner planes held. The barriers use this stack's line-up, HSE06 edges for the channel, and dielectric-dependent PBE0 edges for the vibrating glass. The channel is two mirrored halves, whose backs are capped with hydrogen and face each other across a gap.", "check_against_measurements": {"summary": "Barriers for holes were compared with 18 photoemission values from three groups, mostly of simple oxides on GaN. A change of insulator within one group's values was 0.63 eV off, against 1.03 eV for predicting no change, but among the metal oxides alone it was hardly better than predicting no change. Barriers for electrons failed the same check (1.6 eV off, no better than no change), and oxynitrides, the interface's own dipole and the other properties are unchecked.", "properties": {"barrier for holes": {"bar": "missed, with an error in a change of 0.63 eV, where 0.5 was allowed and predicting no change gives 1.03", "least_change_taken_as_resolved": "0.65 eV"}}, "failed": {"barrier for electrons": "an error in a change of 1.63 eV, against a bar of 0.50 and 1.60 for predicting no change"}}, "known_limit": "Against 12 measured cases on GaN and SiC, ten of this method's conduction edges were within about 0.8 eV, as often high as low. MgO's was about 3 eV too low, and that of an oxide of Al and Ti 1.5 eV too high. So a change in the barrier for electrons between insulators was no better than predicting none.", "caveats": ["By our own rule, a cell is partly crystallised if its cations' strongest Bragg peak is over half a perfect crystal's. Glassy ones have 0.15 to 0.4 of it, and some lie between.", "The hybrid's gaps of these glasses can miss those of real films by about 2 eV either way. Silica's is 9.9 eV against a measured 8.9 (Afanas'ev and Stesmans, 2000), and MgO's barriers on GaN are 2.3 eV for holes and 0.1 for electrons, against a measured 1.2 and 2.8 (Supardan and colleagues, 2019)."], "quench_ps": 13.8, "partly_crystallised": false, "strongest_bragg_peak_of_the_cations": 0.187, "barriers_ev": {"electrons": 1.909, "holes": 3.257}, "r2scan_gap_at_one_k_point_ev": 2.685, "largest_force_left_ev_angstrom": 0.061, "structure_from_learned_potential": {"lattice_angstrom": [[9.228, 5.328, 0.0], [-9.228, 5.328, 0.0], [0.0, 0.0, 47.422]], "sites_fractional": [["Si", 0.0015, 0.5011, 0.5783], ["Si", 0.1697, 0.838, 0.5785], ["Si", 0.0053, 0.0096, 0.5767], ["Si", 0.1654, 0.3303, 0.5768], ["Si", 0.3398, 0.6718, 0.5777], ["Si", 0.3364, 0.1689, 0.5761], ["Si", 0.5007, 0.5004, 0.5776], ["Si", 0.6749, 0.8389, 0.5777], ["Si", 0.5101, 0.0078, 0.5785], ["Si", 0.666, 0.3377, 0.5773], ["Si", 0.8346, 0.6733, 0.579], ["Si", 0.8308, 0.1696, 0.5775], ["C", 0.1693, 0.6695, 0.5656], ["C", 0.3384, 0.0015, 0.5652], ["C", 0.1706, 0.1688, 0.563], ["C", 0.3332, 0.5008, 0.5653], ["C", 0.5064, 0.8387, 0.5651], ["C", 0.5013, 0.3364, 0.5633], ["C", 0.6672, 0.6684, 0.5648], ["C", 0.8372, 0.0059, 0.564], ["C", 0.6689, 0.1732, 0.5636], ["C", 0.8355, 0.5054, 0.5659], ["C", 0.0022, 0.8385, 0.5654], ["C", 0.0001, 0.3345, 0.5648], ["Si", 0.1671, 0.6672, 0.5252], ["Si", 0.3344, 1.0, 0.525], ["Si", 0.1672, 0.1668, 0.524], ["Si", 0.3333, 0.5, 0.525], ["Si", 0.5013, 0.8346, 0.5251], ["Si", 0.5003, 0.3338, 0.5242], ["Si", 0.6667, 0.6667, 0.5249], ["Si", 0.8338, 0.0011, 0.5245], ["Si", 0.6668, 0.1677, 0.5244], ["Si", 0.8336, 0.501, 0.5253], ["Si", 0.0002, 0.8341, 0.5251], ["Si", 0.9996, 0.3333, 0.5248], ["C", 0.1667, 0.5, 0.5116], ["C", 0.3333, 0.8333, 0.5116], ["C", 0.1667, 1.0, 0.5116], ["C", 0.3333, 0.3333, 0.5116], ["C", 0.5, 0.6667, 0.5116], ["C", 0.5, 0.1667, 0.5116], ["C", 0.6667, 0.5, 0.5116], ["C", 0.8333, 0.8333, 0.5116], ["C", 0.6667, 1.0, 0.5116], ["C", 0.8333, 0.3333, 0.5116], ["C", 0.0, 0.6667, 0.5116], ["C", 0.0, 0.1667, 0.5116], ["Si", 0.1667, 0.5, 0.4717], ["Si", 0.3333, 0.8333, 0.4717], ["Si", 0.1667, 1.0, 0.4717], ["Si", 0.3333, 0.3333, 0.4717], ["Si", 0.5, 0.6667, 0.4717], ["Si", 0.5, 0.1667, 0.4717], ["Si", 0.6667, 0.5, 0.4717], ["Si", 0.8333, 0.8333, 0.4717], ["Si", 0.6667, 1.0, 0.4717], ["Si", 0.8333, 0.3333, 0.4717], ["Si", 0.0, 0.6667, 0.4717], ["Si", 0.0, 0.1667, 0.4717], ["C", 0.1667, 0.6667, 0.4584], ["C", 0.3333, 0.0, 0.4584], ["C", 0.1667, 0.1667, 0.4584], ["C", 0.3333, 0.5, 0.4584], ["C", 0.5, 0.8333, 0.4584], ["C", 0.5, 0.3333, 0.4584], ["C", 0.6667, 0.6667, 0.4584], ["C", 0.8333, 0.0, 0.4584], ["C", 0.6667, 0.1667, 0.4584], ["C", 0.8333, 0.5, 0.4584], ["C", 0.0, 0.8333, 0.4584], ["C", 0.0, 0.3333, 0.4584], ["Si", 0.1667, 0.6667, 0.4186], ["Si", 0.3333, 0.0, 0.4186], ["Si", 0.1667, 0.1667, 0.4186], ["Si", 0.3333, 0.5, 0.4186], ["Si", 0.5, 0.8333, 0.4186], ["Si", 0.5, 0.3333, 0.4186], ["Si", 0.6667, 0.6667, 0.4186], ["Si", 0.8333, 0.0, 0.4186], ["Si", 0.6667, 0.1667, 0.4186], ["Si", 0.8333, 0.5, 0.4186], ["Si", 0.0, 0.8333, 0.4186], ["Si", 0.0, 0.3333, 0.4186], ["C", 1.0, 0.5, 0.4054], ["C", 0.1667, 0.8333, 0.4054], ["C", 0.0, 0.0, 0.4054], ["C", 0.1667, 0.3333, 0.4054], ["C", 0.3333, 0.6667, 0.4054], ["C", 0.3333, 0.1667, 0.4054], ["C", 0.5, 0.5, 0.4054], ["C", 0.6667, 0.8333, 0.4054], ["C", 0.5, 1.0, 0.4054], ["C", 0.6667, 0.3333, 0.4054], ["C", 0.8333, 0.6667, 0.4054], ["C", 0.8333, 0.1667, 0.4054], ["Si", 1.0, 0.5, 0.3655], ["Si", 0.1667, 0.8333, 0.3655], ["Si", 0.0, 0.0, 0.3655], ["Si", 0.1667, 0.3333, 0.3655], ["Si", 0.3333, 0.6667, 0.3655], ["Si", 0.3333, 0.1667, 0.3655], ["Si", 0.5, 0.5, 0.3655], ["Si", 0.6667, 0.8333, 0.3655], ["Si", 0.5, 1.0, 0.3655], ["Si", 0.6667, 0.3333, 0.3655], ["Si", 0.8333, 0.6667, 0.3655], ["Si", 0.8333, 0.1667, 0.3655], ["C", 0.1667, 0.6667, 0.3522], ["C", 0.3333, 0.0, 0.3522], ["C", 0.1667, 0.1667, 0.3522], ["C", 0.3333, 0.5, 0.3522], ["C", 0.5, 0.8333, 0.3522], ["C", 0.5, 0.3333, 0.3522], ["C", 0.6667, 0.6667, 0.3522], ["C", 0.8333, 0.0, 0.3522], ["C", 0.6667, 0.1667, 0.3522], ["C", 0.8333, 0.5, 0.3522], ["C", 0.0, 0.8333, 0.3522], ["C", 0.0, 0.3333, 0.3522], ["H", 0.1667, 0.6667, 0.3296], ["H", 0.3333, 0.0, 0.3296], ["H", 0.1667, 0.1667, 0.3296], ["H", 0.3333, 0.5, 0.3296], ["H", 0.5, 0.8333, 0.3296], ["H", 0.5, 0.3333, 0.3296], ["H", 0.6667, 0.6667, 0.3296], ["H", 0.8333, 0.0, 0.3296], ["H", 0.6667, 0.1667, 0.3296], ["H", 0.8333, 0.5, 0.3296], ["H", 0.0, 0.8333, 0.3296], ["H", 0.0, 0.3333, 0.3296], ["Si", 0.9984, 0.5023, 0.9992], ["Si", 0.1658, 0.8394, 0.9985], ["Si", 0.997, 0.998, 0.0012], ["Si", 0.1647, 0.3291, 0.0004], ["Si", 0.3316, 0.6623, 0.9989], ["Si", 0.3357, 0.1731, 0.0002], ["Si", 0.5015, 0.5053, 0.0001], ["Si", 0.6672, 0.8367, 0.0002], ["Si", 0.5007, 0.0007, 0.9994], ["Si", 0.6682, 0.3363, 0.0001], ["Si", 0.8338, 0.668, 0.0018], ["Si", 0.833, 0.1682, 0.0002], ["C", 0.1672, 0.6702, 0.0112], ["C", 0.3348, 0.0034, 0.0119], ["C", 0.1656, 0.1649, 0.0138], ["C", 0.3316, 0.498, 0.0134], ["C", 0.4975, 0.832, 0.0128], ["C", 0.5026, 0.3383, 0.0131], ["C", 0.6674, 0.6706, 0.0134], ["C", 0.833, 0.0021, 0.0138], ["C", 0.666, 0.1681, 0.0131], ["C", 0.8338, 0.5008, 0.0142], ["C", 0.0006, 0.8342, 0.014], ["C", 0.0003, 0.3357, 0.0123], ["Si", 0.1668, 0.6676, 0.0522], ["Si", 0.3336, 0.0004, 0.0526], ["Si", 0.1666, 0.1664, 0.0533], ["Si", 0.3331, 0.4997, 0.0531], ["Si", 0.4993, 0.8329, 0.0528], ["Si", 0.5006, 0.3343, 0.053], ["Si", 0.6666, 0.6675, 0.0532], ["Si", 0.8331, 0.0003, 0.0533], ["Si", 0.6664, 0.1669, 0.053], ["Si", 0.8335, 0.4998, 0.0535], ["Si", 0.0005, 0.8335, 0.0534], ["Si", 0.9999, 0.3339, 0.0527], ["C", 0.1667, 0.5, 0.0663], ["C", 0.3333, 0.8333, 0.0663], ["C", 0.1667, 1.0, 0.0663], ["C", 0.3333, 0.3333, 0.0663], ["C", 0.5, 0.6667, 0.0663], ["C", 0.5, 0.1667, 0.0663], ["C", 0.6667, 0.5, 0.0663], ["C", 0.8333, 0.8333, 0.0663], ["C", 0.6667, 1.0, 0.0663], ["C", 0.8333, 0.3333, 0.0663], ["C", 0.0, 0.6667, 0.0663], ["C", 0.0, 0.1667, 0.0663], ["Si", 0.1667, 0.5, 0.1062], ["Si", 0.3333, 0.8333, 0.1062], ["Si", 0.1667, 1.0, 0.1062], ["Si", 0.3333, 0.3333, 0.1062], ["Si", 0.5, 0.6667, 0.1062], ["Si", 0.5, 0.1667, 0.1062], ["Si", 0.6667, 0.5, 0.1062], ["Si", 0.8333, 0.8333, 0.1062], ["Si", 0.6667, 1.0, 0.1062], ["Si", 0.8333, 0.3333, 0.1062], ["Si", 0.0, 0.6667, 0.1062], ["Si", 0.0, 0.1667, 0.1062], ["C", 0.1667, 0.6667, 0.1195], ["C", 0.3333, 0.0, 0.1195], ["C", 0.1667, 0.1667, 0.1195], ["C", 0.3333, 0.5, 0.1195], ["C", 0.5, 0.8333, 0.1195], ["C", 0.5, 0.3333, 0.1195], ["C", 0.6667, 0.6667, 0.1195], ["C", 0.8333, 0.0, 0.1195], ["C", 0.6667, 0.1667, 0.1195], ["C", 0.8333, 0.5, 0.1195], ["C", 0.0, 0.8333, 0.1195], ["C", 0.0, 0.3333, 0.1195], ["Si", 0.1667, 0.6667, 0.1593], ["Si", 0.3333, 0.0, 0.1593], ["Si", 0.1667, 0.1667, 0.1593], ["Si", 0.3333, 0.5, 0.1593], ["Si", 0.5, 0.8333, 0.1593], ["Si", 0.5, 0.3333, 0.1593], ["Si", 0.6667, 0.6667, 0.1593], ["Si", 0.8333, 0.0, 0.1593], ["Si", 0.6667, 0.1667, 0.1593], ["Si", 0.8333, 0.5, 0.1593], ["Si", 0.0, 0.8333, 0.1593], ["Si", 0.0, 0.3333, 0.1593], ["C", 1.0, 0.5, 0.1724], ["C", 0.1667, 0.8333, 0.1724], ["C", 0.0, 0.0, 0.1724], ["C", 0.1667, 0.3333, 0.1724], ["C", 0.3333, 0.6667, 0.1724], ["C", 0.3333, 0.1667, 0.1724], ["C", 0.5, 0.5, 0.1724], ["C", 0.6667, 0.8333, 0.1724], ["C", 0.5, 1.0, 0.1724], ["C", 0.6667, 0.3333, 0.1724], ["C", 0.8333, 0.6667, 0.1724], ["C", 0.8333, 0.1667, 0.1724], ["Si", 1.0, 0.5, 0.2124], ["Si", 0.1667, 0.8333, 0.2124], ["Si", 0.0, 0.0, 0.2124], ["Si", 0.1667, 0.3333, 0.2124], ["Si", 0.3333, 0.6667, 0.2124], ["Si", 0.3333, 0.1667, 0.2124], ["Si", 0.5, 0.5, 0.2124], ["Si", 0.6667, 0.8333, 0.2124], ["Si", 0.5, 1.0, 0.2124], ["Si", 0.6667, 0.3333, 0.2124], ["Si", 0.8333, 0.6667, 0.2124], ["Si", 0.8333, 0.1667, 0.2124], ["C", 0.1667, 0.6667, 0.2257], ["C", 0.3333, 0.0, 0.2257], ["C", 0.1667, 0.1667, 0.2257], ["C", 0.3333, 0.5, 0.2257], ["C", 0.5, 0.8333, 0.2257], ["C", 0.5, 0.3333, 0.2257], ["C", 0.6667, 0.6667, 0.2257], ["C", 0.8333, 0.0, 0.2257], ["C", 0.6667, 0.1667, 0.2257], ["C", 0.8333, 0.5, 0.2257], ["C", 0.0, 0.8333, 0.2257], ["C", 0.0, 0.3333, 0.2257], ["H", 0.1667, 0.6667, 0.2482], ["H", 0.3333, 0.0, 0.2482], ["H", 0.1667, 0.1667, 0.2482], ["H", 0.3333, 0.5, 0.2482], ["H", 0.5, 0.8333, 0.2482], ["H", 0.5, 0.3333, 0.2482], ["H", 0.6667, 0.6667, 0.2482], ["H", 0.8333, 0.0, 0.2482], ["H", 0.6667, 0.1667, 0.2482], ["H", 0.8333, 0.5, 0.2482], ["H", 0.0, 0.8333, 0.2482], ["H", 0.0, 0.3333, 0.2482], ["O", 0.6527, 0.8468, 0.716], ["O", 0.1863, 0.5473, 0.6455], ["Ge", 0.4072, 0.5682, 0.942], ["O", 0.9921, 0.4999, 0.7299], ["O", 0.9978, 0.4912, 0.6124], ["Ge", 0.8181, 0.4747, 0.7238], ["B", 0.8457, 0.6817, 0.9089], ["O", 0.1636, 0.089, 0.9228], ["O", 0.3818, 0.5226, 0.7312], ["O", 0.2213, 0.5852, 0.7088], ["Ge", 0.247, 0.2476, 0.9432], ["O", 0.6474, 0.3359, 0.612], ["O", 0.5326, 0.1346, 0.8927], ["O", 0.7492, 0.6954, 0.8923], ["Ge", 0.5467, 0.9141, 0.7301], ["Ge", 0.7011, 0.1461, 0.8897], ["B", 0.8655, 0.0754, 0.7931], ["B", 0.5498, 0.6554, 0.6678], ["O", 0.8221, 0.1563, 0.9656], ["O", 0.1501, 0.2991, 0.6109], ["O", 0.3646, 0.6834, 0.6116], ["O", 0.3921, 0.2359, 0.8482], ["O", 0.5721, 0.5644, 0.6846], ["O", 0.3276, 0.404, 0.9219], ["O", 0.4335, 0.9086, 0.7023], ["O", 0.3998, 0.6222, 0.8608], ["B", 0.3803, 0.352, 0.8398], ["O", 0.8001, 0.6227, 0.7313], ["Ge", 0.9985, 0.3119, 0.8736], ["O", 0.9118, 0.8742, 0.7196], ["O", 0.44, 0.7859, 0.7563], ["O", 0.979, 0.3353, 0.6755], ["Ge", 0.0363, 0.2082, 0.6819], ["O", 0.7232, 0.1645, 0.711], ["B", 0.0966, 0.1713, 0.6257], ["O", 0.7026, 0.8524, 0.6117], ["O", 0.9738, 0.7993, 0.9173], ["O", 0.5455, 0.0305, 0.6126], ["O", 0.6733, 0.162, 0.6529], ["O", 0.2727, 0.3733, 0.8509], ["O", 0.8564, 0.0617, 0.6801], ["B", 0.3256, 0.6174, 0.6373], ["O", 0.1595, 0.3127, 0.9659], ["Ge", 0.4939, 0.7665, 0.8837], ["B", 0.7765, 0.8175, 0.8772], ["B", 0.8818, 0.7656, 0.7385], ["O", 0.5724, 0.6102, 0.7811], ["O", 0.866, 0.0556, 0.764], ["O", 0.3012, 0.0073, 0.8715], ["O", 0.777, 0.4211, 0.6878], ["Ge", 0.4896, 0.3259, 0.6268], ["O", 0.8096, 0.5416, 0.9163], ["O", 0.5055, 0.5202, 0.9656], ["Ge", 0.4337, 0.6243, 0.7626], ["Ge", 0.0712, 0.9258, 0.9427], ["O", 0.5879, 0.0688, 0.7506], ["O", 0.6683, 0.8432, 0.8699], ["O", 0.4194, 0.8784, 0.8815], ["B", 0.2784, 0.4915, 0.863], ["O", 0.9366, 0.2937, 0.8388], ["O", 0.8341, 0.6905, 0.6136], ["O", 0.3323, 0.5138, 0.792], ["O", 0.0571, 0.6709, 0.6475], ["B", 0.2867, 0.5062, 0.7105], ["Ge", 0.7912, 0.2655, 0.68], ["B", 0.2797, 0.1121, 0.8597], ["Ge", 0.8057, 0.8885, 0.6925], ["O", 0.1442, 0.0889, 0.8569], ["O", 0.3252, 0.6401, 0.9644], ["O", 0.681, 0.3519, 0.9653], ["O", 0.4789, 0.4436, 0.8206], ["O", 0.2635, 0.9012, 0.6583], ["O", 0.0933, 0.1859, 0.7151], ["O", 0.1587, 0.4755, 0.8775], ["Ge", 0.2273, 0.1473, 0.7265], ["O", 0.1749, 0.8503, 0.6124], ["O", 0.4253, 0.6227, 0.6555], ["O", 0.9135, 0.9059, 0.8681], ["O", 0.2737, 0.4126, 0.6887], ["O", 0.8359, 0.662, 0.9674], ["O", 0.7015, 0.3251, 0.7445], ["B", 0.6734, 0.1917, 0.7358], ["O", 0.4988, 0.4846, 0.6124], ["O", 0.4079, 0.289, 0.7205], ["O", 0.9624, 0.04, 0.8059], ["O", 0.9818, 0.5034, 0.9644], ["B", 0.4624, 0.5204, 0.7999], ["O", 0.701, 0.1052, 0.8537], ["Ge", 0.4285, 0.3877, 0.6901], ["O", 0.6704, 0.7881, 0.6629], ["B", 0.1623, 0.8094, 0.6402], ["O", 0.1177, 0.7338, 0.7103], ["O", 0.3406, 0.1783, 0.6106], ["O", 0.6678, 0.85, 0.9654], ["B", 0.42, 0.0074, 0.8818], ["O", 0.5157, 0.0015, 0.9647], ["O", 0.6895, 0.0139, 0.9143], ["B", 0.677, 0.1202, 0.6261], ["Ge", 0.2652, 0.8872, 0.6952], ["O", 0.9853, 0.1459, 0.8822], ["O", 0.9867, 0.9865, 0.9667], ["O", 0.4542, 0.295, 0.6622], ["B", 0.0152, 0.0484, 0.8689], ["O", 0.78, 0.1151, 0.8068], ["O", 0.3408, 0.1912, 0.9659], ["O", 0.015, 0.0357, 0.6118], ["O", 0.2253, 0.0185, 0.7047], ["B", 0.0769, 0.5663, 0.6354], ["Ge", 0.6711, 0.0044, 0.9505], ["B", 0.8057, 0.1717, 0.8335], ["O", 0.1786, 0.0995, 0.7615], ["B", 0.1103, 0.6059, 0.7165], ["O", 0.4922, 0.7078, 0.9182], ["Ge", 0.8137, 0.8175, 0.6346], ["Ge", 0.8298, 0.5088, 0.9512], ["O", 0.923, 0.8638, 0.6638], ["Ge", 0.9944, 0.9952, 0.7713], ["O", 0.1604, 0.8572, 0.9638], ["O", 0.8626, 0.3085, 0.8959], ["O", 0.1228, 0.1771, 0.6535], ["O", 0.9343, 0.8104, 0.7653], ["O", 0.8075, 0.1652, 0.6119]]}, "structure_after_r2scan": {"lattice_angstrom": [[9.228, 5.328, 0.0], [-9.228, 5.328, 0.0], [0.0, 0.0, 47.422]], "sites_fractional": [["Si", 0.999, 0.4972, 0.5784], ["Si", 0.1678, 0.836, 0.5793], ["Si", 0.002, 0.0061, 0.5766], ["Si", 0.1628, 0.327, 0.5769], ["Si", 0.3353, 0.6655, 0.5786], ["Si", 0.3326, 0.1654, 0.5757], ["Si", 0.4986, 0.497, 0.5775], ["Si", 0.6707, 0.8347, 0.5776], ["Si", 0.5057, 0.0032, 0.5781], ["Si", 0.663, 0.3331, 0.5773], ["Si", 0.8305, 0.6682, 0.5785], ["Si", 0.8276, 0.1655, 0.5775], ["C", 0.167, 0.6671, 0.5663], ["C", 0.335, 0.9984, 0.5651], ["C", 0.1675, 0.166, 0.5628], ["C", 0.331, 0.4974, 0.5653], ["C", 0.5013, 0.8333, 0.5656], ["C", 0.4991, 0.3332, 0.5632], ["C", 0.6644, 0.6654, 0.5646], ["C", 0.8336, 0.002, 0.5641], ["C", 0.6661, 0.1695, 0.5636], ["C", 0.8331, 0.5012, 0.5659], ["C", 0.9999, 0.835, 0.5658], ["C", 0.9975, 0.3312, 0.5648], ["Si", 0.1668, 0.6669, 0.5255], ["Si", 0.3338, 0.9993, 0.525], ["Si", 0.1667, 0.1665, 0.5239], ["Si", 0.3328, 0.4993, 0.525], ["Si", 0.5002, 0.8333, 0.5252], ["Si", 0.5, 0.3334, 0.5242], ["Si", 0.666, 0.6662, 0.5248], ["Si", 0.8333, 0.0005, 0.5246], ["Si", 0.6664, 0.1673, 0.5244], ["Si", 0.8331, 0.5002, 0.5253], ["Si", 0.0001, 0.8336, 0.5253], ["Si", 0.9991, 0.3326, 0.5249], ["C", 0.1667, 0.5, 0.5116], ["C", 0.3333, 0.8333, 0.5116], ["C", 0.1667, 1.0, 0.5116], ["C", 0.3333, 0.3333, 0.5116], ["C", 0.5, 0.6667, 0.5116], ["C", 0.5, 0.1667, 0.5116], ["C", 0.6667, 0.5, 0.5116], ["C", 0.8333, 0.8333, 0.5116], ["C", 0.6667, 1.0, 0.5116], ["C", 0.8333, 0.3333, 0.5116], ["C", 0.0, 0.6667, 0.5116], ["C", 0.0, 0.1667, 0.5116], ["Si", 0.1667, 0.5, 0.4717], ["Si", 0.3333, 0.8333, 0.4717], ["Si", 0.1667, 1.0, 0.4717], ["Si", 0.3333, 0.3333, 0.4717], ["Si", 0.5, 0.6667, 0.4717], ["Si", 0.5, 0.1667, 0.4717], ["Si", 0.6667, 0.5, 0.4717], ["Si", 0.8333, 0.8333, 0.4717], ["Si", 0.6667, 1.0, 0.4717], ["Si", 0.8333, 0.3333, 0.4717], ["Si", 0.0, 0.6667, 0.4717], ["Si", 0.0, 0.1667, 0.4717], ["C", 0.1667, 0.6667, 0.4584], ["C", 0.3333, 0.0, 0.4584], ["C", 0.1667, 0.1667, 0.4584], ["C", 0.3333, 0.5, 0.4584], ["C", 0.5, 0.8333, 0.4584], ["C", 0.5, 0.3333, 0.4584], ["C", 0.6667, 0.6667, 0.4584], ["C", 0.8333, 0.0, 0.4584], ["C", 0.6667, 0.1667, 0.4584], ["C", 0.8333, 0.5, 0.4584], ["C", 0.0, 0.8333, 0.4584], ["C", 0.0, 0.3333, 0.4584], ["Si", 0.1667, 0.6667, 0.4186], ["Si", 0.3333, 0.0, 0.4186], ["Si", 0.1667, 0.1667, 0.4186], ["Si", 0.3333, 0.5, 0.4186], ["Si", 0.5, 0.8333, 0.4186], ["Si", 0.5, 0.3333, 0.4186], ["Si", 0.6667, 0.6667, 0.4186], ["Si", 0.8333, 0.0, 0.4186], ["Si", 0.6667, 0.1667, 0.4186], ["Si", 0.8333, 0.5, 0.4186], ["Si", 0.0, 0.8333, 0.4186], ["Si", 0.0, 0.3333, 0.4186], ["C", 1.0, 0.5, 0.4054], ["C", 0.1667, 0.8333, 0.4054], ["C", 0.0, 0.0, 0.4054], ["C", 0.1667, 0.3333, 0.4054], ["C", 0.3333, 0.6667, 0.4054], ["C", 0.3333, 0.1667, 0.4054], ["C", 0.5, 0.5, 0.4054], ["C", 0.6667, 0.8333, 0.4054], ["C", 0.5, 1.0, 0.4054], ["C", 0.6667, 0.3333, 0.4054], ["C", 0.8333, 0.6667, 0.4054], ["C", 0.8333, 0.1667, 0.4054], ["Si", 1.0, 0.5, 0.3655], ["Si", 0.1667, 0.8333, 0.3655], ["Si", 0.0, 0.0, 0.3655], ["Si", 0.1667, 0.3333, 0.3655], ["Si", 0.3333, 0.6667, 0.3655], ["Si", 0.3333, 0.1667, 0.3655], ["Si", 0.5, 0.5, 0.3655], ["Si", 0.6667, 0.8333, 0.3655], ["Si", 0.5, 1.0, 0.3655], ["Si", 0.6667, 0.3333, 0.3655], ["Si", 0.8333, 0.6667, 0.3655], ["Si", 0.8333, 0.1667, 0.3655], ["C", 0.1667, 0.6667, 0.3522], ["C", 0.3333, 0.0, 0.3522], ["C", 0.1667, 0.1667, 0.3522], ["C", 0.3333, 0.5, 0.3522], ["C", 0.5, 0.8333, 0.3522], ["C", 0.5, 0.3333, 0.3522], ["C", 0.6667, 0.6667, 0.3522], ["C", 0.8333, 0.0, 0.3522], ["C", 0.6667, 0.1667, 0.3522], ["C", 0.8333, 0.5, 0.3522], ["C", 0.0, 0.8333, 0.3522], ["C", 0.0, 0.3333, 0.3522], ["H", 0.1667, 0.6667, 0.3296], ["H", 0.3333, 0.0, 0.3296], ["H", 0.1667, 0.1667, 0.3296], ["H", 0.3333, 0.5, 0.3296], ["H", 0.5, 0.8333, 0.3296], ["H", 0.5, 0.3333, 0.3296], ["H", 0.6667, 0.6667, 0.3296], ["H", 0.8333, 0.0, 0.3296], ["H", 0.6667, 0.1667, 0.3296], ["H", 0.8333, 0.5, 0.3296], ["H", 0.0, 0.8333, 0.3296], ["H", 0.0, 0.3333, 0.3296], ["Si", 0.9989, 0.5001, 0.9996], ["Si", 0.1654, 0.8371, 0.9986], ["Si", 0.9965, 0.9959, 0.0013], ["Si", 0.1641, 0.3269, 0.0004], ["Si", 0.3315, 0.6604, 0.999], ["Si", 0.3351, 0.1709, 0.0004], ["Si", 0.5011, 0.5027, 0.0005], ["Si", 0.6669, 0.8342, 0.0005], ["Si", 0.5007, 0.9987, 0.9994], ["Si", 0.6676, 0.3341, 0.0004], ["Si", 0.8334, 0.6661, 0.0018], ["Si", 0.8324, 0.1659, 0.0001], ["C", 0.1674, 0.6686, 0.0113], ["C", 0.3347, 0.0015, 0.0119], ["C", 0.1651, 0.1629, 0.0139], ["C", 0.3311, 0.4961, 0.0134], ["C", 0.4971, 0.8301, 0.0128], ["C", 0.502, 0.3359, 0.0132], ["C", 0.6673, 0.6684, 0.0135], ["C", 0.8329, 0.0004, 0.0139], ["C", 0.6657, 0.1663, 0.0132], ["C", 0.8337, 0.4992, 0.0143], ["C", 0.0001, 0.8322, 0.014], ["C", 0.9999, 0.3335, 0.0124], ["Si", 0.1669, 0.6673, 0.0523], ["Si", 0.3336, 0.0001, 0.0525], ["Si", 0.1664, 0.1659, 0.0533], ["Si", 0.3329, 0.4992, 0.053], ["Si", 0.4991, 0.8325, 0.0527], ["Si", 0.5005, 0.3339, 0.053], ["Si", 0.6667, 0.6672, 0.0532], ["Si", 0.8332, 0.0001, 0.0533], ["Si", 0.6663, 0.1666, 0.0529], ["Si", 0.8334, 0.4996, 0.0534], ["Si", 0.0003, 0.8331, 0.0534], ["Si", 0.9998, 0.3333, 0.0527], ["C", 0.1667, 0.5, 0.0663], ["C", 0.3333, 0.8333, 0.0663], ["C", 0.1667, 1.0, 0.0663], ["C", 0.3333, 0.3333, 0.0663], ["C", 0.5, 0.6667, 0.0663], ["C", 0.5, 0.1667, 0.0663], ["C", 0.6667, 0.5, 0.0663], ["C", 0.8333, 0.8333, 0.0663], ["C", 0.6667, 1.0, 0.0663], ["C", 0.8333, 0.3333, 0.0663], ["C", 0.0, 0.6667, 0.0663], ["C", 0.0, 0.1667, 0.0663], ["Si", 0.1667, 0.5, 0.1062], ["Si", 0.3333, 0.8333, 0.1062], ["Si", 0.1667, 1.0, 0.1062], ["Si", 0.3333, 0.3333, 0.1062], ["Si", 0.5, 0.6667, 0.1062], ["Si", 0.5, 0.1667, 0.1062], ["Si", 0.6667, 0.5, 0.1062], ["Si", 0.8333, 0.8333, 0.1062], ["Si", 0.6667, 1.0, 0.1062], ["Si", 0.8333, 0.3333, 0.1062], ["Si", 0.0, 0.6667, 0.1062], ["Si", 0.0, 0.1667, 0.1062], ["C", 0.1667, 0.6667, 0.1195], ["C", 0.3333, 0.0, 0.1195], ["C", 0.1667, 0.1667, 0.1195], ["C", 0.3333, 0.5, 0.1195], ["C", 0.5, 0.8333, 0.1195], ["C", 0.5, 0.3333, 0.1195], ["C", 0.6667, 0.6667, 0.1195], ["C", 0.8333, 0.0, 0.1195], ["C", 0.6667, 0.1667, 0.1195], ["C", 0.8333, 0.5, 0.1195], ["C", 0.0, 0.8333, 0.1195], ["C", 0.0, 0.3333, 0.1195], ["Si", 0.1667, 0.6667, 0.1593], ["Si", 0.3333, 0.0, 0.1593], ["Si", 0.1667, 0.1667, 0.1593], ["Si", 0.3333, 0.5, 0.1593], ["Si", 0.5, 0.8333, 0.1593], ["Si", 0.5, 0.3333, 0.1593], ["Si", 0.6667, 0.6667, 0.1593], ["Si", 0.8333, 0.0, 0.1593], ["Si", 0.6667, 0.1667, 0.1593], ["Si", 0.8333, 0.5, 0.1593], ["Si", 0.0, 0.8333, 0.1593], ["Si", 0.0, 0.3333, 0.1593], ["C", 1.0, 0.5, 0.1724], ["C", 0.1667, 0.8333, 0.1724], ["C", 0.0, 0.0, 0.1724], ["C", 0.1667, 0.3333, 0.1724], ["C", 0.3333, 0.6667, 0.1724], ["C", 0.3333, 0.1667, 0.1724], ["C", 0.5, 0.5, 0.1724], ["C", 0.6667, 0.8333, 0.1724], ["C", 0.5, 1.0, 0.1724], ["C", 0.6667, 0.3333, 0.1724], ["C", 0.8333, 0.6667, 0.1724], ["C", 0.8333, 0.1667, 0.1724], ["Si", 1.0, 0.5, 0.2124], ["Si", 0.1667, 0.8333, 0.2124], ["Si", 0.0, 0.0, 0.2124], ["Si", 0.1667, 0.3333, 0.2124], ["Si", 0.3333, 0.6667, 0.2124], ["Si", 0.3333, 0.1667, 0.2124], ["Si", 0.5, 0.5, 0.2124], ["Si", 0.6667, 0.8333, 0.2124], ["Si", 0.5, 1.0, 0.2124], ["Si", 0.6667, 0.3333, 0.2124], ["Si", 0.8333, 0.6667, 0.2124], ["Si", 0.8333, 0.1667, 0.2124], ["C", 0.1667, 0.6667, 0.2257], ["C", 0.3333, 0.0, 0.2257], ["C", 0.1667, 0.1667, 0.2257], ["C", 0.3333, 0.5, 0.2257], ["C", 0.5, 0.8333, 0.2257], ["C", 0.5, 0.3333, 0.2257], ["C", 0.6667, 0.6667, 0.2257], ["C", 0.8333, 0.0, 0.2257], ["C", 0.6667, 0.1667, 0.2257], ["C", 0.8333, 0.5, 0.2257], ["C", 0.0, 0.8333, 0.2257], ["C", 0.0, 0.3333, 0.2257], ["H", 0.1667, 0.6667, 0.2482], ["H", 0.3333, 0.0, 0.2482], ["H", 0.1667, 0.1667, 0.2482], ["H", 0.3333, 0.5, 0.2482], ["H", 0.5, 0.8333, 0.2482], ["H", 0.5, 0.3333, 0.2482], ["H", 0.6667, 0.6667, 0.2482], ["H", 0.8333, 0.0, 0.2482], ["H", 0.6667, 0.1667, 0.2482], ["H", 0.8333, 0.5, 0.2482], ["H", 0.0, 0.8333, 0.2482], ["H", 0.0, 0.3333, 0.2482], ["O", 0.6297, 0.8132, 0.7158], ["O", 0.1747, 0.557, 0.6489], ["Ge", 0.4062, 0.5622, 0.9428], ["O", 0.949, 0.4499, 0.7345], ["O", 0.9985, 0.4819, 0.6126], ["Ge", 0.7802, 0.4301, 0.7259], ["B", 0.8489, 0.6727, 0.9088], ["O", 0.1625, 0.0833, 0.9231], ["O", 0.369, 0.4713, 0.7354], ["O", 0.187, 0.5233, 0.7226], ["Ge", 0.2441, 0.242, 0.9435], ["O", 0.6421, 0.3263, 0.6122], ["O", 0.5288, 0.1137, 0.8932], ["O", 0.749, 0.6787, 0.8918], ["Ge", 0.5104, 0.8646, 0.7294], ["Ge", 0.6976, 0.1268, 0.8892], ["B", 0.8365, 0.0379, 0.7923], ["B", 0.5209, 0.6132, 0.6687], ["O", 0.8205, 0.1522, 0.9656], ["O", 0.1487, 0.2971, 0.6112], ["O", 0.3505, 0.6625, 0.6128], ["O", 0.3937, 0.2064, 0.8491], ["O", 0.5399, 0.5286, 0.6878], ["O", 0.326, 0.399, 0.9224], ["O", 0.3888, 0.8279, 0.701], ["O", 0.3994, 0.5997, 0.8619], ["B", 0.3885, 0.3277, 0.842], ["O", 0.7606, 0.5746, 0.7354], ["Ge", 0.9933, 0.284, 0.8712], ["O", 0.8757, 0.8159, 0.717], ["O", 0.4251, 0.743, 0.7578], ["O", 0.9616, 0.3054, 0.6804], ["Ge", 0.0145, 0.1723, 0.6822], ["O", 0.6832, 0.1209, 0.7106], ["B", 0.0918, 0.1662, 0.6252], ["O", 0.6927, 0.8445, 0.612], ["O", 0.9708, 0.7971, 0.9171], ["O", 0.5384, 0.0219, 0.6122], ["O", 0.6627, 0.1433, 0.6529], ["O", 0.2823, 0.349, 0.8535], ["O", 0.8302, 0.0322, 0.6805], ["B", 0.3076, 0.5972, 0.6386], ["O", 0.1571, 0.3082, 0.966], ["Ge", 0.4944, 0.7476, 0.8837], ["B", 0.7748, 0.7966, 0.8756], ["B", 0.8471, 0.7212, 0.7387], ["O", 0.5724, 0.5843, 0.7831], ["O", 0.8387, 0.0177, 0.7633], ["O", 0.2932, 0.9814, 0.8738], ["O", 0.7535, 0.3866, 0.6895], ["Ge", 0.4844, 0.3186, 0.6262], ["O", 0.8214, 0.536, 0.9166], ["O", 0.5057, 0.5163, 0.966], ["Ge", 0.4254, 0.586, 0.7652], ["Ge", 0.0693, 0.9203, 0.943], ["O", 0.5358, 0.0181, 0.7484], ["O", 0.6674, 0.8251, 0.8693], ["O", 0.4189, 0.8581, 0.8814], ["B", 0.2795, 0.4673, 0.8633], ["O", 0.9261, 0.2597, 0.8367], ["O", 0.8211, 0.6755, 0.613], ["O", 0.3347, 0.4852, 0.7962], ["O", 0.0324, 0.6657, 0.6448], ["B", 0.2613, 0.4561, 0.7176], ["Ge", 0.7713, 0.2328, 0.6818], ["B", 0.2763, 0.0845, 0.86], ["Ge", 0.7795, 0.8562, 0.6921], ["O", 0.1429, 0.0633, 0.8549], ["O", 0.3247, 0.6366, 0.9645], ["O", 0.6809, 0.3493, 0.9655], ["O", 0.491, 0.4236, 0.8237], ["O", 0.2243, 0.8884, 0.6628], ["O", 0.0654, 0.109, 0.7114], ["O", 0.1525, 0.4486, 0.8747], ["Ge", 0.2022, 0.0885, 0.7271], ["O", 0.1792, 0.8544, 0.6135], ["O", 0.3951, 0.5724, 0.6557], ["O", 0.9097, 0.8799, 0.8649], ["O", 0.2411, 0.3707, 0.6939], ["O", 0.8361, 0.6579, 0.9674], ["O", 0.6552, 0.2761, 0.7447], ["B", 0.6267, 0.1442, 0.7349], ["O", 0.4997, 0.4805, 0.6123], ["O", 0.3767, 0.2253, 0.7166], ["O", 0.9309, 0.0005, 0.8057], ["O", 0.9832, 0.4994, 0.9649], ["B", 0.4683, 0.4963, 0.803], ["O", 0.6891, 0.0804, 0.8534], ["Ge", 0.398, 0.3486, 0.6905], ["O", 0.6438, 0.7436, 0.6627], ["B", 0.143, 0.8058, 0.6409], ["O", 0.0759, 0.6529, 0.7046], ["O", 0.3344, 0.1739, 0.6101], ["O", 0.6673, 0.8449, 0.9658], ["B", 0.4165, 0.9852, 0.8827], ["O", 0.5161, 0.9977, 0.9646], ["O", 0.6907, 0.0007, 0.9146], ["B", 0.6696, 0.1095, 0.6257], ["Ge", 0.2248, 0.8238, 0.6969], ["O", 0.9819, 0.119, 0.8798], ["O", 0.9856, 0.9822, 0.9668], ["O", 0.4393, 0.2777, 0.661], ["B", 0.012, 0.022, 0.8662], ["O", 0.7553, 0.0831, 0.8059], ["O", 0.3399, 0.1883, 0.9661], ["O", 0.0125, 0.0334, 0.6113], ["O", 0.2034, 0.9291, 0.722], ["B", 0.0643, 0.5646, 0.6356], ["Ge", 0.6709, 0.9983, 0.9507], ["B", 0.7906, 0.142, 0.8325], ["O", 0.1516, 0.0782, 0.7625], ["B", 0.0701, 0.5413, 0.7197], ["O", 0.4966, 0.6993, 0.9187], ["Ge", 0.788, 0.7904, 0.6343], ["Ge", 0.8317, 0.5045, 0.9518], ["O", 0.9034, 0.8503, 0.6624], ["Ge", 0.9694, 0.9611, 0.7713], ["O", 0.1596, 0.853, 0.9639], ["O", 0.8624, 0.2874, 0.8939], ["O", 0.1128, 0.1683, 0.6533], ["O", 0.9093, 0.7781, 0.7644], ["O", 0.8014, 0.158, 0.612]]}, "definitions": "The barrier for holes is the channel's valence edge less the insulator's, and that for electrons is the insulator's conduction edge less the channel's. By our own rule, the glass's valence edge passes over one filled level for every 20 anions, which in oxides usually puts it 0.2 to 0.7 eV under the highest, and with nitrogen can put it further. Its conduction edge passes over up to as many empty levels that are spread over fewer than ten atoms.", "run_times": ["r²SCAN and HSE06 on the channel's crystal (8 atoms): 8 s on 16 vCPUs (Intel Xeon).", "melt, quench and vibrations of the glass with PET-MAD, 6 runs (121 atoms): 1,031 to 1,606 s each on 4 vCPUs (Intel Xeon).", "r²SCAN relaxation of the glass in the DFT code, 6 runs (121 atoms): 335 to 755 s each on 16 vCPUs (AMD EPYC, Intel Xeon).", "levels of the glass in the DFT code, once with HSE06 and twice with dielectric-dependent PBE0, 6 runs (121 atoms): 396 to 539 s each on 16 vCPUs (AMD EPYC, Intel Xeon).", "melt and quench of the insulator on the channel with PET-MAD, 10 runs (290 atoms): 1,185 to 2,046 s each on 16 vCPUs (AMD EPYC).", "r²SCAN relaxation of the stack in the DFT code, 10 runs (386 atoms): 217 to 989 s each on 16 vCPUs (AMD EPYC, Intel Xeon)."]}